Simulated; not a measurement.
{"formula": "Sr2CoTeO6", "space_group": "P2_1/c", "property": "surface energy and band edges", "of": {"face": "(0 0 1)", "termination": "half a plane of CoTe, with 2 O at 0.23 Å beneath it as cut"}, "method": {"name": "r²SCAN+U (U = 2.3 eV on Co) on a slab", "program": "dft"}, "notes": ["The cut leaves half of one plane on each side, and a face that ends in a whole plane can have very different values.", "The cut breaks 18.9 Sr–O (2.83 to 3.15 Å), 9.4 Co–O (2.10 Å) and 9.4 Te–O (1.93 Å) bonds per nm², besides 6.3 Sr–O (3.17 Å) contacts, for the two new faces together.", "The slab is bare and stoichiometric. A learned potential (PET-OMat) chose its cut and starting positions, from which r²SCAN+U relaxed it.", "The values leave out spin–orbit coupling.", "The remaining notes are on the crystal's structure and ground state.", "In our tests on oxides, the gap in r²SCAN with a U missed measured ones by 0.5 eV on average, and was about as often too wide as too narrow.", "r²SCAN+U can choose the wrong magnetic order, or give one to a crystal that really has none."], "caution": "Some of these results are doubtful; see the notes after them.", "values": {"surface_energy_J_per_m2": null, "ionisation_energy_eV": null, "electron_affinity_eV": null}, "structure": {"cell": {"a": 5.654, "b": 5.622, "c": 9.744, "beta": 125.37}, "sites": [["Sr", "4e", 0.2533, 0.0151, 0.7503], ["Co", "2a", 0, 0, 0], ["Te", "2d", 0.5, 0, 0.5], ["O", "4e", 0.2047, 0.0064, 0.261], ["O", "4e", 0.269, 0.7174, 0.0293], ["O", "4e", 0.3143, 0.2374, 0.0295]], "relaxed_in": "r²SCAN+U (U = 2.3 eV on Co)", "starting_structure": "a calculated one from the Materials Project", "slab": {"atoms": 80, "thickness_A": 15.9, "surface_cell": {"a": 7.97, "b": 7.97, "gamma": 90.3}}}, "ground_state": {"method": "r²SCAN+U", "program": "dft", "energy_above_hull_meV_per_atom": 0, "magnetic_order": "antiferromagnetic"}, "notes_on_the_results": {"notes": ["More than 3.5 Å below the face, neighbouring atoms move 0.5 Å against each other as the slab relaxes, so it may no longer be a piece of this crystal. So its figures are unreliable, and none is given as a value.", "In the slab, the orbitals that have a U started from the crystal's own filling. The free atoms were slightly shaken. Some or all of the outer Co ions ended in another filling than the crystal's. The outer ions' other fillings weren't searched, and one may lie lower."], "on_the_method": {"known_error": "None applies, since it gives no value."}}, "run_times": {"this_property": ["The learned potential PET-OMat, first guess at the structure, which DFT may not use (40 atoms): 8 s on 4 vCPUs (AMD EPYC).", "The learned potential PET-OMat, screening and relaxations of candidate slabs, 4 runs: from 99 s (at most 96 atoms, 1 face) to 8.0 min (at most 200 atoms, 8 faces) on 16 vCPUs, summing to 17 min.", "r²SCAN+U relaxation in a fixed cell, 10 runs (spin-polarised): from 94 s (40 atoms, 30 k-points, 5 steps) to 14 min (200 atoms, 4 k-points, cell with vacuum, 6 steps) on 16 vCPUs (AMD EPYC), summing to 68 min.", "r²SCAN+U single point, 13 runs (spin-polarised): from 32 s (40 atoms, 30 k-points) to 15 min (120 atoms, 9 k-points, cell with vacuum) on 16 vCPUs (AMD EPYC), summing to 45 min.", "r²SCAN+U single point with band energies, 3 runs (spin-polarised): from 32 s (40 atoms, 16 k-points, bands at 1 k-point) to 22 min (200 atoms, 4 k-points, bands at 14 k-points, cell with vacuum) on 16 vCPUs (AMD EPYC), summing to 36 min.", "HSE06 single point (40 atoms, 16 k-points, spin-polarised): 3.0 min on 32 vCPUs (Intel Xeon).", "HSE06 single point, with its SCF unconverged, 2 runs (spin-polarised, cell with vacuum): 15 min (80 atoms, 9 k-points) and 1.7 h (120 atoms, 4 k-points) on 32 vCPUs.", "HSE06 single point, out of memory (120 atoms, 4 k-points, spin-polarised, cell with vacuum): 66 s on 16 vCPUs (AMD EPYC).", "HSE06 single point (80 atoms, 9 k-points, spin-polarised, cell with vacuum): 7.8 h on 32 vCPUs (AMD EPYC).", "Together these used 358 vCPU-hours.", "These runs were for 4 cuts of its faces together."]}}